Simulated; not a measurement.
{"formula": "Ca4MgSi2N6", "space_group": "Fddd", "property": "point defect", "of": {"defect": "Ca vacancy", "site": ["Ca", "16g", 0.125, 0.125, 0.4729]}, "method": {"name": "HSE06 supercell at one k-point, with the atoms held where r²SCAN left them after a search in PBEsol, and corrected for its size", "program": "VASP 6.6.1, with our DFT code for the band gap and the permittivities, and pydefect 0.10.1 for the correction", "known_error": "This sort of defect wasn't checked systematically, but donors' levels deeper than 0.1 eV were 0.3 eV from measured ones on average, and anion vacancies' 0.5 eV; it binds localised holes less deeply than our study in r²SCAN, by up to 2 eV in the widest gaps."}, "notes": ["At a charge of 0 or above, the vacancy's holes can bond the anions around it in many ways. So further starting structures brought those anions together, or moved one towards the empty site. The most promising new structures, if any, were also relaxed in r²SCAN, and count where it finds them clearly lower. A still lower one isn't ruled out.", "The remaining notes are on the crystal's structure and ground state.", "The gap in r²SCAN is typically 20 to 30% too narrow, by our tests."], "caution": "Some of these results are doubtful; see the notes after them.", "structure": {"origin_choice": 2, "cell": {"a": 7.559, "b": 9.624, "c": 19.273}, "sites": [["Ca", "16g", 0.125, 0.125, 0.2876], ["Ca", "16g", 0.125, 0.125, 0.4729], ["Mg", "8a", 0.125, 0.125, 0.125], ["Si", "16e", 0.4682, 0.125, 0.125], ["N", "16f", 0.125, 0.4852, 0.125], ["N", "32h", 0.0884, 0.371, 0.4481]], "relaxed_in": "r²SCAN", "starting_structure": "a guess, made by putting other elements into another crystal's structure, and relaxing or resizing it with learned potentials"}, "values": {"host_band_gap_eV": 3.65, "stable_charges": null, "transition_levels": [{"charges": "0/-1", "above_valence_band_eV": null, "below_conduction_band_eV": null}, {"charges": "-1/-2", "above_valence_band_eV": null, "below_conduction_band_eV": null}]}, "ground_state": {"method": "r²SCAN", "program": "our DFT code", "energy_above_hull_meV_per_atom": 0, "magnetic_order": "none"}, "notes_on_the_results": {"notes": ["Charges from +2 to −2 were calculated, in a supercell of 78 atoms whose images lie 9.6 Å apart. There, at one mean-value k-point, away from Γ, VASP relaxed 29 defect structures with PBEsol, and then, with r²SCAN, the best at each charge that the defect held. A relaxation stops, often at its first step in the second functional, once it is predicted to gain under 4 meV more in the first or 8 meV in the second, and that gain is counted. One that runs out of steps may have up to 50 meV left. The size correction (after Kumagai and Oba) uses a static permittivity of 13 to 35 by axis. Of two sites it is on the one that is lowest at a charge of −2, by 0.93 eV in PBEsol. Its other charges were started only there, and on another site its levels may differ.", "VASP then ran HSE06 on two of the defect's structures and on the perfect cell, with the atoms held. Those are the states that were stable in r²SCAN or might become so, and the hybrid hasn't tested any other charge. The valence-band top is the perfect cell's highest level, moved by r²SCAN's step from its k-point to the true top, and the gap of 3.6 eV is HSE06's by our DFT code.", "As the Fermi level rises through the gap, the defect's charge seems to go from 0 to −1, then −2. (0/−1) isn't settled: at a charge of 0, a further hole may well be held like the one before it, but this method can't show by how much. (−1/−2) isn't settled: at a charge of −1, the study in r²SCAN, with self-interaction taken out, traps its hole, and the hybrid binds it less than that study does, and by under 0.6 eV if at all, on a structure from that study. It isn't known whether the defect can turn positive.", "Counting from the valence-band top, the study from r²SCAN's energies, in the same gap, has (0/−1) not settled; (−1/−2) at 0.61 eV. That study's energy at a charge of −1 isn't plain r²SCAN's, whose self-interaction tends to spread a carrier. The trapped hole's energy is taken from its orbital, as calculated in the same structure without that carrier.", "At a charge of −2, its 6 nearest N (at first 2.43 to 2.87 Å away) move about 0.15 Å outwards.", "With self-interaction taken out, the study in r²SCAN traps a hole 0.61 eV from the valence-band top, at a charge of −1. Methods can differ by half an eV or more on such a carrier, even on one structure.", "These further numbers aren't settled. A state at a charge of −1 isn't counted, since a carrier is bound less than in r²SCAN with its self-interaction taken out. If it is counted, then by HSE06's own states, at −1 and −2, (−1/−2) lies 0.30 eV above the valence-band top. The energy of so spread a hole depends on the cell. At its one k-point, the perfect crystal's highest filled level lies 0.05 eV below the valence-band top, and the hole gains up to 0.12 eV by exchange with itself.", "The study in r²SCAN has these doubts, which the hybrid hasn't tested. With the Fermi level at the valence-band top, Mg on Ca's site and a distant vacancy of Mg together cost 0.6 eV less, so there this vacancy may turn into such a pair.", "HSE06 often makes so wide a gap too narrow, by a few tenths of an eV or, in the widest, by over 2 eV, so levels may lie further from one edge or both than is given, and one just inside the true gap may be missed."]}, "run_times": {"this_property": ["Our DFT code, r²SCAN single point (26 atoms, 32 k-points): 11 s on 4 vCPUs (AMD EPYC).", "Our DFT code, HSE06 single point with band energies (26 atoms, 3×3×3 k-mesh, bands at 4 k-points): 97 s on 16 vCPUs (AMD EPYC).", "Our DFT code, r²SCAN single point with band energies (26 atoms, 63 k-points, bands at 4 k-points): 18 s on 4 vCPUs (AMD EPYC).", "Our DFT code, r²SCAN DFPT Γ-point phonons, permittivity and Born charges with their ground state (26 atoms, 32 k-points, further k-points of its own for the field's response): 43 s on 16 vCPUs (AMD EPYC).", "pydefect, finite-size charge corrections, 32 runs: 2 to 10 s each on 4 vCPUs (AMD EPYC), summing to 1.9 min.", "Its runs, timed or not, include those on the perfect crystal, and the semilocal search for the defect's structures."]}}